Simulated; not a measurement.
{"formula": "Ba5P2O2", "space_group": "Ima2", "property": "refractive index and optical absorption", "method": {"name": "r²SCAN+rVV10 by independent particles, moved to HSE06's gap, without excitons, local fields, phonons or spin–orbit coupling", "program": "dft", "known_error": "In our tests on 54 crystals with direct gaps over 1.2 eV, it missed the refractive index measured below the gap by 3% on average, while Abbe numbers were about a quarter too high, and absorption near the edge was often only half the measured."}, "notes": ["The onsets share the error of HSE06's gap. In our tests on 150 semiconductors to which it gave 1 to 4 eV, HSE06 missed the measured gap by 0.3 eV on average, and was up to about 1 eV too narrow in ionic ones.", "The remaining notes are on the crystal's structure and ground state.", "The gap in r²SCAN+rVV10 is typically 20 to 30% too narrow, by our tests."], "caution": "Some of these results are doubtful; see the notes after them.", "structure": {"cell": {"a": 20.496, "b": 7.504, "c": 7.192}, "sites": [["Ba", "4b", 0.25, 0.1206, 0], ["Ba", "8c", 0.0138, 0.2443, 0.1445], ["Ba", "8c", 0.1409, 0.5624, 0.9267], ["P", "8c", 0.1085, 0.5199, 0.3866], ["O", "4a", 0, 0, 0.4008], ["O", "4b", 0.25, 0.0676, 0.3553]], "relaxed_in": "r²SCAN+rVV10", "starting_structure": "a calculated one from the Alexandria database"}, "values": {"refractive_index_at_long_wavelengths": 2.49, "electronic_permittivity": 6.2, "refractive_index_at_589_nm": 3.01, "refractive_index_at_589_nm_by_polarisation": {"along a": 2.99, "along b": 3.09, "along c": 2.97}, "birefringence_at_long_wavelengths": 0.063, "birefringence_at_589_nm": 0.118, "abbe_number": null, "onset_of_direct_absorption_at_1_per_μm_eV": 1.96, "onset_above_band_gap_eV": 0.09, "onset_of_direct_absorption_at_10_per_μm_eV": 2.34, "direct_absorption_at_589_nm_per_μm": 3.8, "efficiency_of_an_ideal_solar_cell_0.5_μm_thick_by_direct_absorption_percent": 22.2}, "ground_state": {"method": "r²SCAN+rVV10", "program": "dft", "energy_above_hull_meV_per_atom": 20, "magnetic_order": "none"}, "notes_on_the_results": {"notes": ["Every transition is moved up by 0.47 eV, which makes the least direct gap 1.94 eV, as in HSE06. The band gap in HSE06 is 1.87 eV, and without phonons nothing is absorbed between the two.", "The transition across r²SCAN+rVV10's least direct gap, at Γ, is allowed: its Kane energy 2|p|²/m is 1.44 eV, as a mean over polarisations (4.3 along a, 0.00 along b and 0.00 along c).", "Some polarisation reaches 1 per μm at 1.94 eV, and at 2.18 eV all of them do, a spread of 0.24 eV. By axis, it is first reached at 1.94 eV along a, 2.18 eV along b and 2.06 eV along c.", "Up to 9 eV, the mean ε₂, smoothed, has peaks of 6.7 at 3.4 eV and 6.0 at 4.6 eV.", "Light of 589 nm lies above the direct gap, so the index there is the real part of a complex one, which we haven't tested and which can change fast with the wavelength. The mean index rises by 0.2745 from 656 to 486 nm, for an Abbe number of 7.3, which doesn't count, since the crystal absorbs at or near those wavelengths.", "Sunlight (AM1.5G) offers 17.8 mA/cm² above the band gap of 1.87 eV, of which a film 500 nm thick on a mirror, with no reflection at its front, absorbs 15.4 by direct transitions. With only the radiative loss of a perfect absorber with that gap, a film's efficiency would be 22.2%."]}, "run_times": {"this_property": ["HSE06 single point with band energies (18 atoms, 32 k-points, bands at 4 k-points): 47 s on 32 vCPUs (AMD EPYC).", "r²SCAN+rVV10 single point with independent-particle optics, 2 runs (18 atoms, 32 k-points): 1.9 min (1 k-point for the optics, 79 empty bands) and 35 min (147 empty bands) on 4 vCPUs (AMD EPYC).", "Together these used 2.9 vCPU-hours."]}}